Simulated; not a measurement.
{"material": "amorphous SiO₂/largely crystalline HfO₂ with an oxide layer of 50% Ba and 50% Y", "family": "dipole layers between amorphous silica and largely crystalline hafnia", "design": {"dopant": "Y", "codopant": "Ba", "share": 50}, "added_cations_1e14_per_cm2": {"Ba": 3.63, "Y": 3.63}, "method": "Learned potentials made this structure. NEP89 quenched the two films, and PET-MAD relaxed them, and then, with every mass set to 25 u, melted the middle of the stack at 5000 K, held it at 3200 K for 4.5 ps, cooled it to 1400 K in 9 ps and then to 100 K, and relaxed it. r²SCAN at 500 eV (PAW, Γ point, dipole correction) then relaxed it for up to 12 steps, towards 0.12 eV/Å. Atoms tagged 0 stayed where the potentials put them, and those tagged 2 moved as one body. The undoped stacks' and crystalline oxides' values were calculated beforehand in the DFT code, with the same PAW files. A threshold shift is the vacuum step of a blank, which is the same stack with a layer of HfO₂, less this stack's.", "check_against_measurements": "This method missed its check: for six elements, differences between mean shifts were 0.32 V off, where 0.25 was allowed and predicting no change gives 0.44. That supports a large change's direction, and not its size. The other quantities are unchecked. No measured shift was compared for Ba. Measured with Y alone, in other stacks: −0.14 V for 0.1 nm of its oxide, and −0.22 V for 0.7 nm (Zheng et al., IEEE Transactions on Electron Devices, 2022).", "limits": "There is no silicon channel, gate metal or fixed charge, and the layer was put at the interface by hand. The potentials have no explicit long-range electrostatics. PET-MAD's energies favour large dipoles more than r²SCAN's do, so it probably exaggerates differences between layers. The slab's free faces can set its gap. The melt's height is fixed by an assumed volume for each oxide, which the added thickness mostly repeats.", "note": "This is one small glass. Its step scatters from glass to glass by 0.6 to 1.2 V, depending on the layer, so only the mean of many is a prediction. A state's shares are as the DFT code divides it among the atoms, and another division would give other shares.", "zero_of_the_shifts": "The blank only adds HfO₂ to HfO₂, which should shift nothing, yet its vacuum step lies 0.26 ± 0.05 V from that of the stack with no layer, for an unknown cause. So the zero of these shifts is unsure by about that much, and those from the blank were mostly more negative than the measured ones.", "threshold_shift_of_all_cells_V": {"mean": -1.091, "standard_error": 0.063, "cells": 128, "mean_from_the_stack_with_no_layer": -0.827}, "r2SCAN": {"vacuum_step_hafnia_less_silica_eV": -0.86, "slab_gap_eV": 3.88, "highest_filled_state_shares": {"O": 0.94, "Si": 0.0, "Hf": 0.03, "Y": 0.01, "Ba": 0.01}, "lowest_empty_state_shares": {"O": 0.39, "Si": 0.0, "Hf": 0.61, "Y": 0.0, "Ba": 0.0}, "threshold_shift_V": -0.998, "largest_force_left_eV_per_angstrom": 0.056, "dopants": {"Ba": {"effective_coordination_number": 5.92, "oxygen_bond_angstrom": 2.746, "share_of_its_oxygens_on_Si": 0.58, "share_of_its_oxygens_on_Hf": 0.58}, "Y": {"effective_coordination_number": 5.26, "oxygen_bond_angstrom": 2.257, "share_of_its_oxygens_on_Si": 0.65, "share_of_its_oxygens_on_Hf": 0.35}}, "Si_O_Si_bridges": 39, "oxygens_on_one_Si": 17, "O_O_bonds": 0}, "structure_from_the_learned_potentials": {"cell_angstrom": [10.5, 10.5, 30.0], "elements": "O O Si O Si O O O O O Si Si O O O O O O O Si O O Si O O O O O Si O O O O Si O Si O Si O O Si O O O Si O O O Si O Si Si Si Si Si O O O O O O O O O Si Si Si Si O Si O Si Hf O O O Hf Hf O O O O O O Hf Hf O O O O O O O O O O O O O O O Hf Hf O O Hf Hf O O Hf Hf O O O Hf O O Hf Hf Hf O Hf O O O O O Hf O O Hf Hf O Hf O O O O Hf Hf O O Hf Hf Y Ba O O Ba O O O Ba O Ba O O Y Y O Y O", "tags": "000100110111100000111011001101010000010101100100101111111100111110000000112212212121222121111221222222112111122221221122112121122211211112121112111111111111111111", "positions_angstrom": [[3.497, 2.172, 6.577], [4.709, 10.22, 8.904], [0.591, 2.062, 8.939], [7.494, 2.627, 9.496], [2.102, 1.363, 6.587], [1.678, 7.81, 5.479], [0.811, 2.168, 10.522], [7.306, 7.529, 17.734], [9.574, 1.588, 8.595], [8.767, 0.61, 10.868], [6.209, 3.549, 9.689], [10.161, 5.701, 12.37], [5.521, 3.608, 11.074], [1.025, 2.388, 5.922], [9.637, 4.157, 6.67], [4.038, 8.484, 6.131], [7.383, 0.137, 8.546], [5.687, 0.768, 6.737], [5.166, 8.326, 10.594], [7.894, 7.483, 16.2], [9.873, 6.447, 10.916], [10.448, 8.305, 9.212], [4.634, 0.928, 9.992], [8.801, 5.234, 13.087], [1.365, 6.654, 7.86], [8.922, 6.267, 8.291], [7.8, 7.775, 10.222], [2.402, 7.984, 10.135], [2.509, 8.99, 6.237], [9.915, 0.023, 13.439], [2.26, 10.498, 5.712], [3.453, 1.244, 10.942], [4.19, 7.248, 8.508], [8.236, 1.189, 9.414], [9.948, 6.637, 5.944], [6.011, 10.142, 7.878], [7.526, 5.428, 6.25], [3.944, 7.395, 10.075], [5.747, 3.474, 6.652], [3.723, 7.456, 13.206], [4.978, 2.168, 7.192], [8.328, 8.966, 15.754], [0.636, 4.491, 11.887], [4.911, 2.234, 8.835], [9.001, 5.64, 6.799], [6.857, 9.216, 12.3], [5.216, 6.1, 6.612], [1.629, 1.094, 8.136], [0.697, 2.885, 12.002], [0.963, 3.523, 8.299], [4.474, 6.26, 12.512], [9.243, 7.185, 9.637], [6.294, 0.256, 12.349], [5.199, 3.13, 16.034], [6.588, 7.966, 11.312], [3.956, 6.046, 10.947], [4.675, 4.866, 13.302], [2.933, 2.503, 18.585], [6.573, 4.87, 8.705], [2.074, 9.091, 7.79], [5.333, 1.92, 17.17], [6.033, 0.772, 10.823], [9.717, 2.447, 12.553], [3.004, 0.007, 18.84], [9.05, 0.975, 12.476], [6.244, 4.941, 7.098], [4.938, 7.596, 7.14], [1.471, 7.997, 8.785], [6.199, 8.6, 7.412], [1.042, 6.544, 6.261], [1.518, 5.007, 5.977], [0.704, 3.779, 6.697], [10.021, 9.122, 20.316], [1.142, 10.436, 20.803], [6.412, 6.551, 22.705], [9.912, 4.028, 22.516], [6.247, 4.03, 20.382], [8.162, 5.436, 22.998], [8.157, 9.315, 24.451], [6.319, 10.304, 18.716], [6.412, 4.027, 22.514], [0.889, 1.648, 16.955], [2.911, 6.55, 22.707], [10.075, 10.324, 18.701], [4.661, 5.437, 22.997], [1.16, 0.188, 22.983], [8.165, 6.876, 24.518], [9.902, 5.095, 18.798], [9.911, 1.308, 22.697], [5.02, 0.544, 13.257], [8.251, 10.356, 20.707], [6.175, 6.653, 12.213], [4.613, 5.185, 20.886], [4.659, 9.316, 24.455], [4.661, 6.875, 24.521], [1.111, 5.218, 20.859], [6.408, 9.279, 22.502], [4.66, 4.062, 24.467], [9.912, 6.554, 22.696], [4.659, 1.62, 24.512], [9.912, 9.282, 22.5], [6.412, 8.026, 24.088], [0.582, 6.73, 15.49], [4.731, 0.028, 20.874], [2.911, 9.277, 22.501], [8.194, 6.391, 19.174], [10.065, 3.868, 20.431], [1.251, 2.683, 20.454], [9.599, 2.373, 19.166], [1.16, 5.436, 22.996], [9.912, 8.024, 24.083], [1.162, 4.062, 24.468], [1.161, 1.62, 24.514], [4.587, 2.734, 20.458], [2.911, 8.025, 24.088], [2.91, 1.303, 22.696], [7.785, 7.752, 20.541], [4.743, 1.346, 19.038], [9.911, 2.77, 24.096], [6.411, 2.769, 24.094], [0.933, 4.725, 15.785], [1.209, 1.255, 18.937], [8.16, 4.062, 24.47], [6.702, 6.832, 15.319], [2.909, 4.027, 22.512], [4.645, 8.112, 19.892], [1.668, 7.041, 17.183], [4.659, 0.187, 22.982], [1.156, 6.875, 24.518], [6.411, 1.303, 22.7], [8.181, 0.94, 18.793], [2.928, 3.938, 20.289], [8.161, 1.62, 24.516], [3.036, 9.228, 20.387], [8.355, 1.073, 16.827], [4.044, 2.518, 15.024], [1.512, 7.953, 20.195], [1.16, 9.315, 24.454], [1.078, 6.426, 18.934], [8.161, 0.19, 22.982], [6.62, 3.488, 15.339], [8.2, 4.915, 20.85], [6.32, 9.119, 20.367], [2.911, 2.769, 24.092], [10.055, 10.329, 15.749], [4.655, 6.605, 17.58], [9.848, 7.618, 19.007], [0.855, 8.735, 15.236], [9.16, 3.624, 16.583], [0.479, 6.682, 13.389], [2.645, 5.138, 18.747], [1.9, 2.449, 12.954], [6.226, 10.49, 15.637], [4.4, 4.36, 16.688], [1.759, 9.057, 12.82], [6.623, 5.145, 18.786], [6.825, 2.287, 19.489], [2.398, 3.344, 16.48], [4.02, 2.605, 12.754], [9.2, 6.47, 16.169], [6.857, 5.201, 13.909], [7.514, 1.078, 13.072]]}, "structure_after_r2SCAN": {"cell_angstrom": [10.5, 10.5, 30.0], "elements": "O O Si O Si O O O O O Si Si O O O O O O O Si O O Si O O O O O Si O O O O Si O Si O Si O O Si O O O Si O O O Si O Si Si Si Si Si O O O O O O O O O Si Si Si Si O Si O Si Hf O O O Hf Hf O O O O O O Hf Hf O O O O O O O O O O O O O O O Hf Hf O O Hf Hf O O Hf Hf O O O Hf O O Hf Hf Hf O Hf O O O O O Hf O O Hf Hf O Hf O O O O Hf Hf O O Hf Hf Y Ba O O Ba O O O Ba O Ba O O Y Y O Y O", "tags": "000100110111100000111011001101010000010101100100101111111100111110000000112212212121222121111221222222112111122221221122112121122211211112121112111111111111111111", "positions_angstrom": [[3.497, 2.172, 6.577], [4.709, 10.22, 8.904], [0.591, 2.062, 8.939], [7.514, 2.638, 9.469], [2.102, 1.363, 6.587], [1.678, 7.81, 5.479], [0.84, 2.107, 10.514], [7.594, 7.539, 17.342], [9.574, 1.588, 8.595], [8.79, 0.605, 10.832], [6.237, 3.552, 9.674], [10.349, 5.698, 12.237], [5.602, 3.633, 11.084], [1.025, 2.388, 5.922], [9.637, 4.157, 6.67], [4.038, 8.484, 6.131], [7.383, 0.137, 8.546], [5.687, 0.768, 6.737], [5.173, 8.348, 10.566], [8.229, 7.419, 15.825], [9.882, 6.319, 10.792], [10.448, 8.305, 9.212], [4.653, 0.927, 9.975], [9.059, 5.196, 13.061], [1.365, 6.654, 7.86], [8.922, 6.267, 8.291], [7.834, 7.792, 10.192], [2.414, 8.01, 10.125], [2.509, 8.99, 6.237], [10.082, 0.04, 13.271], [2.26, 10.498, 5.712], [3.462, 1.202, 10.919], [4.19, 7.248, 8.508], [8.236, 1.189, 9.414], [9.948, 6.637, 5.944], [6.011, 10.142, 7.878], [7.526, 5.428, 6.25], [3.945, 7.409, 10.07], [5.747, 3.474, 6.652], [3.828, 7.509, 13.209], [4.978, 2.168, 7.192], [8.668, 8.882, 15.348], [0.8, 4.452, 11.784], [4.911, 2.234, 8.835], [9.001, 5.64, 6.799], [6.893, 9.22, 12.243], [5.216, 6.1, 6.612], [1.629, 1.094, 8.136], [0.751, 2.854, 11.975], [0.963, 3.523, 8.299], [4.505, 6.284, 12.496], [9.26, 7.182, 9.61], [6.344, 0.262, 12.291], [5.481, 3.011, 15.727], [6.608, 7.978, 11.254], [3.943, 6.066, 10.945], [4.696, 4.886, 13.258], [3.304, 2.36, 18.201], [6.573, 4.87, 8.705], [2.074, 9.091, 7.79], [5.687, 1.764, 16.77], [6.073, 0.811, 10.777], [9.741, 2.48, 12.514], [3.334, -0.109, 18.357], [9.12, 0.974, 12.416], [6.244, 4.941, 7.098], [4.938, 7.596, 7.14], [1.471, 7.997, 8.785], [6.199, 8.6, 7.412], [1.042, 6.544, 6.261], [1.518, 5.007, 5.977], [0.704, 3.779, 6.697], [10.374, 9.041, 19.804], [1.475, 10.36, 20.295], [6.771, 6.472, 22.189], [10.271, 3.949, 21.999], [6.602, 3.976, 19.868], [8.52, 5.356, 22.481], [8.516, 9.235, 23.935], [6.672, 10.21, 18.246], [6.77, 3.947, 21.997], [1.177, 1.712, 16.58], [3.27, 6.471, 22.191], [10.421, 10.219, 18.148], [5.02, 5.357, 22.481], [1.519, 0.109, 22.467], [8.523, 6.796, 24.001], [10.271, 4.993, 18.289], [10.269, 1.228, 22.181], [5.052, 0.515, 13.168], [8.607, 10.254, 20.202], [6.205, 6.639, 12.103], [4.951, 5.125, 20.337], [5.018, 9.236, 23.939], [5.02, 6.796, 24.004], [1.484, 5.158, 20.354], [6.767, 9.2, 21.986], [5.018, 3.982, 23.95], [10.27, 6.474, 22.179], [5.018, 1.541, 23.996], [10.27, 9.202, 21.984], [6.771, 7.946, 23.572], [0.929, 6.786, 15.142], [5.084, -0.081, 20.37], [3.27, 9.197, 21.985], [8.565, 6.294, 18.652], [10.42, 3.801, 19.931], [1.604, 2.619, 20.01], [9.951, 2.242, 18.792], [1.519, 5.357, 22.48], [10.27, 7.944, 23.566], [1.521, 3.983, 23.952], [1.519, 1.54, 23.998], [4.957, 2.659, 20.027], [3.27, 7.946, 23.572], [3.269, 1.223, 22.18], [8.159, 7.635, 20.053], [5.074, 1.239, 18.635], [10.27, 2.69, 23.579], [6.769, 2.689, 23.577], [1.271, 4.791, 15.328], [1.545, 1.193, 18.51], [8.518, 3.982, 23.954], [7.036, 6.718, 14.978], [3.268, 3.947, 21.996], [4.994, 8.01, 19.396], [2.112, 7.03, 16.789], [5.018, 0.107, 22.465], [1.515, 6.795, 24.001], [6.769, 1.224, 22.183], [8.5, 0.894, 18.36], [3.288, 3.838, 19.803], [8.519, 1.54, 24.0], [3.391, 9.117, 19.883], [8.633, 1.051, 16.405], [4.194, 2.514, 14.823], [1.848, 7.868, 19.744], [1.518, 9.235, 23.938], [1.419, 6.347, 18.479], [8.519, 0.11, 22.466], [6.831, 3.361, 14.91], [8.558, 4.853, 20.338], [6.693, 8.985, 19.86], [3.27, 2.689, 23.575], [10.364, 10.31, 15.571], [4.989, 6.569, 17.091], [10.212, 7.536, 18.512], [1.21, 8.793, 14.96], [9.509, 3.569, 15.895], [0.704, 6.774, 13.082], [2.849, 4.912, 18.168], [1.932, 2.367, 12.928], [6.511, 10.253, 15.424], [4.811, 4.254, 16.476], [2.097, 9.392, 12.675], [7.012, 5.055, 18.254], [7.161, 2.217, 19.038], [2.69, 3.47, 16.25], [4.056, 2.636, 12.671], [9.558, 6.454, 15.908], [7.012, 5.081, 13.579], [7.586, 1.046, 13.019]]}, "run_times": ["melt and quench of 2 cells with the learned potential PET-MAD, 64 runs (162 atoms): 2,029 to 4,530 s each on 4 vCPUs (AMD EPYC, Intel Xeon).", "r²SCAN relaxation, 128 runs (162 atoms): 105 to 1,453 s each on 16 vCPUs (AMD EPYC, Intel Xeon).", "HSE06 single point, 4 runs (162 atoms): 361 to 460 s each on 16 vCPUs (AMD EPYC)."]}